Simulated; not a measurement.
{"series": "Mo(110) | 4 atomic planes of Ti(0001) | another conductor", "what_changes": "that conductor, and with it the match of the lattices", "about": "These values are gathered from the members' own records, and the series may have further members that aren't given here. A pair of members is compared in the methods that have both. The methods disagree on it if two put it in opposite orders, each by more than any stated margin, and it's otherwise too close to tell if one is within that margin. Signs are counted likewise. A percentage is null where the mean size is within the margin. Agreement between methods doesn't show that they're right.", "quantities": [{"quantity": "the specific resistance at 300 K, in fΩ m²", "methods_and_checks": ["Landauer transmission at zero bias between perfect leads, by plane-wave DFT, with every method on one structure. The value is 1/G − (1/G₁ + 1/G₂)/2, where G₁ and G₂ are the ballistic conductances of the two leads alone. This method missed its lab check. On sharp joins of 27 pairs of elemental metals, the main method differed from the resistances measured in cold, mostly sputtered multilayers by a factor of 1.8 on average, with 16 too high, and several off by over threefold. A magnet counted by a quarter of the sum of its two spins' resistances. Without the 4 pairs that mix most in those samples the mean factor was 1.6. Where two pairs' measurements differ by over 75%, it ordered them rightly 83% of the time. Through a layer of h-BN it was many orders of magnitude under the one measurement, whose transferred sheet may not have been in clean contact. We found no usable measurement for a conducting liner, a residue or a compound's join."], "members": [{"member": "Cu(111)", "note": "10:9:12 cells of Mo:Ti:Cu, with their closest rows 0° and 29° apart and strains of up to 1.9%. Other forms, in r²SCAN: 5.02 (0.01 J/m² higher).", "r²SCAN": 5.03, "PBEsol": 4.38, "LAK": 5.79}, {"member": "C54 TiSi2(001)", "note": "7:19:21 cells of TiSi2:Ti:Mo, with their closest rows 11° and 0° apart and strains of up to 2.9%. r²SCAN's resistance is with spin, and with moments of up to 0.7 μB at or near the film. Without spin the same structure has 4.37 fΩ m² (3% more). PBEsol and LDA lost those moments, which may be an artefact of r²SCAN, so the value without spin is the one to compare across methods. In PBEsol and LDA: some or all of the moments that the run started with faded. The largest moment between the leads is 0.7 μB in r²SCAN, 0.0 μB in PBEsol and 0.0 μB in LDA.", "r²SCAN": 4.24, "PBEsol": 3.99, "LDA": 3.9}, {"member": "Mo(110)", "note": "15:14:15 cells of Mo:Ti:Mo, with their closest rows 0° apart and strains of up to 0.9%.", "r²SCAN": 2.58, "PBEsol": 2.24, "LAK": 2.96}, {"member": "Ru(0001)", "note": "11:10:12 cells of Mo:Ti:Ru, with their closest rows 0° and 28° apart and strains of up to 3.6%.", "r²SCAN": 2.63, "PBEsol": 2.46, "LAK": 2.86}, {"member": "W(110)", "note": "15:14:15 cells of Mo:Ti:W, with their closest rows 0° apart and strains of up to 1.2%.", "r²SCAN": 3.47, "PBEsol": 2.87, "LAK": 4.26, "PBEsol+SOC": 3.17}], "agreement": {"margin": 0.02, "all methods": {"on_each_member's_sign": {"agree": 5, "disagree": 0}, "on_each_pair's_order": {"agree": 9, "disagree": 1}}, "PBEsol against r²SCAN": {"on_each_member's_sign": {"agree": 5, "disagree": 0}, "on_each_pair's_order": {"agree": 10, "disagree": 0}, "mean_difference": -0.402, "mean_absolute_difference_as_percent_of_the_mean_size": 11.2, "mean_absolute_difference_in_changes_between_members_as_percent_of_their_mean_size": 20.1}, "LAK against r²SCAN": {"on_each_member's_sign": {"agree": 4, "disagree": 0}, "on_each_pair's_order": {"agree": 5, "disagree": 1}, "mean_difference": 0.54, "mean_absolute_difference_as_percent_of_the_mean_size": 15.8, "mean_absolute_difference_in_changes_between_members_as_percent_of_their_mean_size": 25.2}}}, {"quantity": "the work of adhesion (the least, where several interfaces were parted), in J/m²", "methods_and_checks": ["Plane-wave DFT, at 0 K, with the other methods as single points. Works of adhesion missed our lab check, on 12 similar pairs, nearly all with Cu. Clean cells at 0 K differed from the measurements, most of which were made hot, by 99% of their size on average (10 too high)."], "members": [{"member": "Cu(111)", "note": "10:9:12 cells of Mo:Ti:Cu, with their closest rows 0° and 29° apart and strains of up to 1.9%.", "r²SCAN": 3.32, "PBEsol": 3.61, "RPBE": 2.72}, {"member": "C54 TiSi2(001)", "note": "7:19:21 cells of TiSi2:Ti:Mo, with their closest rows 11° and 0° apart and strains of up to 2.9%.", "r²SCAN": 3.78, "PBEsol": 4.04, "RPBE": 3.28}, {"member": "Mo(110)", "note": "15:14:15 cells of Mo:Ti:Mo, with their closest rows 0° apart and strains of up to 0.9%.", "r²SCAN": 4.77, "PBEsol": 5.12, "RPBE": 4.25}, {"member": "Ru(0001)", "note": "11:10:12 cells of Mo:Ti:Ru, with their closest rows 0° and 28° apart and strains of up to 3.6%.", "r²SCAN": 4.72, "PBEsol": 5.06, "RPBE": 4.21}, {"member": "W(110)", "note": "15:14:15 cells of Mo:Ti:W, with their closest rows 0° apart and strains of up to 1.2%.", "r²SCAN": 4.77, "PBEsol": 5.12, "RPBE": 4.25}], "agreement": {"margin": 0.05, "all methods": {"on_each_member's_sign": {"agree": 5, "disagree": 0}, "on_each_pair's_order": {"agree": 7, "disagree": 0, "too_close_to_tell": 3}}, "PBEsol against r²SCAN": {"on_each_member's_sign": {"agree": 5, "disagree": 0}, "on_each_pair's_order": {"agree": 7, "disagree": 0, "too_close_to_tell": 3}, "mean_difference": 0.318, "mean_absolute_difference_as_percent_of_the_mean_size": 7.4, "mean_absolute_difference_in_changes_between_members_as_percent_of_their_mean_size": 6.2}, "RPBE against r²SCAN": {"on_each_member's_sign": {"agree": 5, "disagree": 0}, "on_each_pair's_order": {"agree": 7, "disagree": 0, "too_close_to_tell": 3}, "mean_difference": -0.53, "mean_absolute_difference_as_percent_of_the_mean_size": 12.4, "mean_absolute_difference_in_changes_between_members_as_percent_of_their_mean_size": 5.4}}}]}